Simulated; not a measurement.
{"formula": "C11H9Br3Cu2N2O2", "space_group": "P-1", "property": "refractive index and optical absorption", "method": {"name": "r²SCAN+rVV10 by independent particles, moved to HSE06's gap, without excitons, local fields, phonons or spin–orbit coupling", "program": "dft", "known_error": "We have no test on magnets, and in our tests on 54 other crystals with direct gaps over 1.2 eV, it missed the refractive index measured below the gap by 3% on average."}, "notes": ["The onsets share the error of HSE06's gap. In our tests on nine magnetic oxides of copper, HSE06's gap was always wider than the measured one, by 1.4 eV on average.", "The remaining notes are on the crystal's structure and ground state.", "r²SCAN binds monovalent Cu in oxides too weakly against divalent Cu and the metal, by about 0.1 eV for each Cu atom in our test against measurement. So it makes Cu₂O unstable against CuO and Cu, though the real one is stable. r²SCAN binds monovalent Cu in halides too weakly against divalent Cu and the metal, by 0.3 to 0.5 eV for each Cu atom in our tests against measurement. So it makes the real CuCl, CuBr and CuI unstable, and halides with less Cu too stable.", "Without a U, the gap in r²SCAN+rVV10 of a compound with moments on an open d shell can be several times too narrow.", "r²SCAN+rVV10 can choose the wrong magnetic order, or give one to a crystal that really has none."], "caution": "Some of these results are doubtful; see the notes after them.", "structure": {"cell": {"a": 8.773, "b": 9.596, "c": 10.014, "alpha": 73.37, "beta": 70.52, "gamma": 63.53}, "sites": [["N", "2i", 0.0791, 0.2625, 0.3442], ["N", "2i", 0.3821, 0.8765, 0.867], ["H", "2i", 0.0708, 0.2911, 0.68], ["H", "2i", 0.0824, 0.7335, 0.0807], ["H", "2i", 0.1749, 0.6998, 0.6413], ["H", "2i", 0.1761, 0.9546, 0.0389], ["H", "2i", 0.2395, 0.532, 0.3119], ["H", "2i", 0.2522, 0.5269, 0.921], ["H", "2i", 0.2849, 0.4074, 0.6564], ["H", "2i", 0.4961, 0.5625, 0.7175], ["H", "2i", 0.5023, 0.1293, 0.4976], ["Cu", "2i", 0.1729, 0.0315, 0.3589], ["Cu", "2i", 0.4657, 0.0481, 0.8206], ["C", "2i", 0.0283, 0.4168, 0.6758], ["C", "2i", 0.0888, 0.6421, 0.6527], ["C", "2i", 0.1477, 0.4808, 0.6621], ["C", "2i", 0.1456, 0.4839, 0.3205], ["C", "2i", 0.1957, 0.3227, 0.3318], ["C", "2i", 0.1953, 0.7386, 0.9957], ["C", "2i", 0.2454, 0.8628, 0.9726], ["C", "2i", 0.2883, 0.6258, 0.906], ["C", "2i", 0.3796, 0.2009, 0.3443], ["C", "2i", 0.4268, 0.6434, 0.7941], ["C", "2i", 0.472, 0.7695, 0.7782], ["O", "2i", 0.3904, 0.0499, 0.3488], ["O", "2i", 0.3951, 0.2142, 0.4751], ["Br", "2i", 0.0746, 0.9995, 0.6582], ["Br", "2i", 0.2665, 0.1968, 0.0018], ["Br", "2i", 0.3799, 0.7719, 0.2956]], "relaxed_in": "r²SCAN+rVV10", "starting_structure": "a measured one from the Crystallography Open Database"}, "values": {"refractive_index_at_long_wavelengths": 1.82, "electronic_permittivity": 3.32, "refractive_index_at_589_nm": 1.87, "refractive_index_at_589_nm_by_polarisation": {"at 28° from c": 1.7, "at 56° from a": 1.93, "at 20° from b": 1.96}, "birefringence_at_long_wavelengths": 0.234, "birefringence_at_589_nm": 0.262, "abbe_number": 22, "onset_of_direct_absorption_at_1_per_μm_eV": 3.1, "onset_above_band_gap_eV": 0.18, "onset_of_direct_absorption_at_10_per_μm_eV": 4.42, "direct_absorption_at_589_nm_per_μm": 0, "efficiency_of_an_ideal_solar_cell_0.5_μm_thick_by_direct_absorption_percent": 2.6}, "ground_state": {"method": "r²SCAN+rVV10", "program": "dft", "energy_above_hull_meV_per_atom": 237, "magnetic_order": "ferromagnetic", "kind_of_order_is_decided_in_this_method": false}, "notes_on_the_results": {"notes": ["Every transition is moved up by 1.78 eV, which makes the least direct gap 2.99 eV, as in HSE06. The band gap in HSE06 is 2.92 eV, and without a phonon or the flip of a spin nothing is absorbed between the two.", "The transition across r²SCAN+rVV10's least direct gap, at Γ, is forbidden or nearly so: its Kane energy 2|p|²/m is under 0.01 eV. The first transition at that point whose mean Kane energy is 1 eV or more lies 2.57 eV higher.", "Some polarisation reaches 1 per μm at 3.04 eV, and at 3.64 eV all of them do, a spread of 0.60 eV. The first polarisation lies at 52° from c and the last at 28° from c, 36° apart. In between, the strongest absorption falls back to 0.11 per μm, at 3.22 eV.", "Up to 10 eV, the mean ε₂, smoothed by 0.1 eV, has peaks of 0.48 at 3.8 eV, 0.84 at 4.5 eV, 3.1 at 6.3 eV and 2.8 at 6.9 eV.", "Sunlight (AM1.5G) offers 2.3 mA/cm² above the band gap of 2.92 eV, of which a film 500 nm thick on a mirror, with no reflection at its front, absorbs 1.1 by direct transitions. With only the radiative loss of a perfect absorber with that gap, a film's efficiency would be 2.6%. That is as uncertain as the absorption near the edge.", "The shift exceeds the gap that it corrects, so the strength of the absorption near the edge is uncertain. Where that absorption is strong, the index is uncertain too, even at long wavelengths. In a magnet one shift for all transitions is crude, and those within an ion's own shell, which colour many such crystals, are missing. Local fields, which are strong in a molecule or a molecular ion, would lower the index most along its bonds, and can halve the birefringence, though they hardly changed a carbonate's.", "The remaining notes are on the crystal's structure and ground state.", "The magnetic order is undecided, since the lowest states are too close to rank with confidence.", "The gap depends on the order: in r²SCAN+rVV10 and on the same k-points, another state, with opposed spins and no net moment, has a gap that is 0.11 eV wider."]}, "run_times": {"this_property": ["HSE06 single point with band energies (58 atoms, 12 k-points, bands at 6 k-points, spin-polarised): 1.8 min on 32 vCPUs (Intel Xeon).", "r²SCAN+rVV10 single point with independent-particle optics (58 atoms, 80 k-points, 294 bands, k·p interpolation between the k-points, spin-polarised): 8.4 min on 16 vCPUs (Intel Xeon).", "r²SCAN+rVV10 single point with independent-particle optics (58 atoms, 80 k-points, 1 k-point for the optics, 72 empty bands, spin-polarised): 6.4 min on 16 vCPUs (Intel Xeon).", "Together these used 4.9 vCPU-hours."]}}